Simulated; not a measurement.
{"formula": "MnNiPdAu", "space_group": "I-4m2", "property": "Mössbauer parameters", "of": {"nucleus": "197Au"}, "method": {"name": "r²SCAN", "program": "dft", "known_error": "Those of linear gold(I) were 11 to 38% too small, and those of square-planar gold(III) up to 1.9 mm/s off, most of all where the measured one is near zero. These runs use the DFT code's usual PAW data, as the ground state did."}, "notes": ["The hyperfine field rests on the calculated magnetic order, leaves out its orbital and dipolar parts, which can be as large, and isn't given as a value. It has hardly been tested at this nucleus, and may be several times off.", "Spin–orbit coupling is left out, which can move the gradients at and beside Au. In our tests it moved some heavy elements' by next to nothing, and Bi's in Bi₂Se₃ by over half.", "The gradients are those of the magnetic state, whose order, uneven filling of the orbitals or slight distortion can give a site a gradient or an asymmetry that the structure's symmetry forbids.", "The line was fitted to shifts from −1.47 to +2.45 mm/s, so one outside that range may be further off.", "The remaining notes are on the crystal's structure and ground state.", "r²SCAN can give a metal moments that are too large, or that the real one lacks, and can choose the wrong order."], "values": {"sites": {"Au": {"isomer_shift_mm_per_s": null, "quadrupole_splitting_mm_per_s": 0.56, "Vzz_1e21_V_per_m2": 5.24, "asymmetry": 0, "Vzz_axis": "along c", "contact_hyperfine_field_T": null}}}, "structure": {"cell": {"a": 3.915, "c": 7.501}, "sites": [["Mn", "2a", 0, 0, 0], ["Ni", "2b", 0, 0, 0.5], ["Pd", "2c", 0, 0.5, 0.25], ["Au", "2d", 0, 0.5, 0.75]], "relaxed_in": "r²SCAN", "starting_structure": "a calculated one from the Alexandria database"}, "ground_state": {"method": "r²SCAN", "program": "dft", "energy_above_hull_meV_per_atom": 97, "magnetic_order": "antiferromagnetic"}, "notes_on_the_results": {"notes": ["The parameters are for atoms at rest. Velocities are for the γ ray of 77.3 keV. The splitting has the sign of eQVzz, for the ground level's tabulated quadrupole moment Q of +547 mb (Stone, IAEA, INDC(NDS)-0833, 2021).", "At Au the isomer shift comes out as +3.08 mm/s.", "At Au the calculation gives a contact hyperfine field of zero.", "By Löwdin's projections in the DFT code, Au's d orbitals hold 9.67 electrons, and dxy + dx²−y² − (dxz + dyz)/2 − dz² is +0.01, with z along the axis of Vzz. These counts move charge from anions to cations, so they compare only between sites with like neighbours, and to about 0.03 electron. A positive imbalance makes Vzz more positive, but uneven p orbitals, which aren't counted, often outweigh it.", "The isomer shift is against a source in Pt, from the density at the nucleus by a straight line that is fitted to the measured shifts of 12 sites. It misses those by nearly a fifth of their range, so the shift isn't given as a value."]}, "run_times": {"this_property": ["r²SCAN single point with electric field gradients (8 atoms, 3,388 k-points, spin-polarised): 2.3 min on 16 vCPUs (Intel Xeon).", "r²SCAN single point with electric field gradients on a coarser k-mesh as a check (8 atoms, 1,536 k-points, spin-polarised): 3.1 min on 4 vCPUs (Intel Xeon).", "r²SCAN single point (8 atoms, 810 k-points, spin-polarised): 1.8 min on 4 vCPUs (Intel Xeon).", "Together these used 56 vCPU-minutes."]}}